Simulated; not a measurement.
{"material": "amorphous SiO₂/largely crystalline HfO₂ with an oxide layer of 75% Mg and 25% Ga", "family": "dipole layers between amorphous silica and largely crystalline hafnia", "design": {"dopant": "Ga", "codopant": "Mg", "share": 75}, "added_cations_1e14_per_cm2": {"Ga": 1.81, "Mg": 5.44}, "method": "Learned potentials made this structure. NEP89 quenched the two films, and PET-MAD relaxed them, and then, with every mass set to 25 u, melted the middle of the stack at 5000 K, held it at 3200 K for 4.5 ps, cooled it to 1400 K in 9 ps and then to 100 K, and relaxed it. r²SCAN at 500 eV (PAW, Γ point, dipole correction) then relaxed it for up to 12 steps, towards 0.12 eV/Å. Atoms tagged 0 stayed where the potentials put them, and those tagged 2 moved as one body. The undoped stacks' and crystalline oxides' values were calculated beforehand in the DFT code, with the same PAW files. A threshold shift is the vacuum step of a blank, which is the same stack with a layer of HfO₂, less this stack's.", "check_against_measurements": "This method missed its check: for six elements, differences between mean shifts were 0.32 V off, where 0.25 was allowed and predicting no change gives 0.44. That supports a large change's direction, and not its size. The other quantities are unchecked. No measured shift was compared for Ga.", "limits": "There is no silicon channel, gate metal or fixed charge, and the layer was put at the interface by hand. The potentials have no explicit long-range electrostatics. PET-MAD's energies favour large dipoles more than r²SCAN's do, so it probably exaggerates differences between layers. The slab's free faces can set its gap. The melt's height is fixed by an assumed volume for each oxide, which the added thickness mostly repeats.", "note": "This is one small glass. Its step scatters from glass to glass by 0.6 to 1.2 V, depending on the layer, so only the mean of many is a prediction. A state's shares are as the DFT code divides it among the atoms, and another division would give other shares.", "zero_of_the_shifts": "The blank only adds HfO₂ to HfO₂, which should shift nothing, yet its vacuum step lies 0.26 ± 0.05 V from that of the stack with no layer, for an unknown cause. So the zero of these shifts is unsure by about that much, and those from the blank were mostly more negative than the measured ones. This layer's mean shift is negative from the blank and positive from the stack with no layer, so the calculation doesn't show which way it moves a threshold.", "threshold_shift_of_all_cells_V": {"mean": -0.257, "standard_error": 0.077, "cells": 128, "mean_from_the_stack_with_no_layer": 0.007}, "r2SCAN": {"vacuum_step_hafnia_less_silica_eV": -2.242, "slab_gap_eV": 2.689, "highest_filled_state_shares": {"O": 0.94, "Si": 0.04, "Hf": 0.0, "Mg": 0.01, "Ga": 0.0}, "lowest_empty_state_shares": {"O": 0.4, "Si": 0.0, "Hf": 0.58, "Mg": 0.0, "Ga": 0.01}, "threshold_shift_V": 1.274, "largest_force_left_eV_per_angstrom": 0.118, "dopants": {"Ga": {"effective_coordination_number": 4.41, "oxygen_bond_angstrom": 1.905, "share_of_its_oxygens_on_Si": 0.33, "share_of_its_oxygens_on_Hf": 0.67}, "Mg": {"effective_coordination_number": 3.93, "oxygen_bond_angstrom": 1.995, "share_of_its_oxygens_on_Si": 0.7, "share_of_its_oxygens_on_Hf": 0.4}}, "Si_O_Si_bridges": 41, "oxygens_on_one_Si": 14, "O_O_bonds": 0}, "structure_from_the_learned_potentials": {"cell_angstrom": [10.5, 10.5, 28.0], "elements": "O O O Si O O Si O O Si Si Si O O Si Si O Si O Si O Si Si Si O O Si O Si O O O Si Si O O Si O O Si O O Si O O O O O O O O O O Si O Si Si O O Si O O O O O O O O Si O O O O Hf Hf O O O O O O O O Hf Hf O O Hf O O O Hf O O O O Hf Hf O O O O Hf O Hf O O O Hf O Hf Hf O O O O O Hf Hf Hf O O O Hf Hf O O Hf O Hf O O O Hf O Hf O O O O Hf O Hf O Mg Mg Mg O Mg O Ga O O O Mg Mg O O O Ga O", "tags": "01101111001111000100001000001101110101111011110100001100111001111000101021211221222121121211111111222211122221221211122112212211122222112112221111111111111111111", "positions_angstrom": [[9.99, 1.163, 5.197], [6.761, 1.085, 10.671], [1.916, 6.699, 12.442], [6.334, 0.602, 6.987], [9.955, 7.969, 9.168], [7.265, 5.416, 12.897], [8.304, 5.235, 11.651], [8.956, 6.674, 11.228], [8.33, 4.993, 7.69], [7.31, 4.896, 8.954], [10.471, 1.59, 9.072], [4.304, 8.996, 9.462], [7.981, 9.098, 10.293], [0.37, 2.953, 9.85], [10.016, 8.405, 7.578], [2.273, 7.023, 6.807], [2.165, 5.665, 5.909], [7.412, 6.408, 14.278], [5.89, 4.426, 8.273], [10.462, 2.546, 5.986], [2.137, 4.033, 7.978], [7.879, 7.685, 5.764], [4.085, 3.816, 12.795], [8.198, 4.75, 6.073], [9.816, 9.944, 7.077], [5.176, 10.099, 6.435], [4.969, 8.501, 6.657], [7.59, 0.715, 5.968], [6.024, 1.561, 12.003], [7.645, 4.322, 10.425], [8.616, 7.689, 7.201], [1.877, 4.831, 10.53], [1.278, 2.827, 13.986], [8.509, 7.592, 9.921], [2.608, 6.528, 8.332], [9.523, 4.287, 12.137], [9.007, 10.452, 5.752], [8.657, 3.31, 14.715], [2.889, 2.357, 9.875], [7.702, 0.118, 9.775], [5.34, 9.38, 10.688], [3.49, 7.952, 6.212], [3.371, 6.699, 13.101], [7.367, 6.571, 9.323], [9.077, 0.973, 9.594], [5.278, 0.266, 12.792], [8.546, 9.016, 5.0], [0.678, 4.356, 14.299], [6.987, 0.029, 8.352], [0.841, 7.789, 6.856], [8.214, 6.169, 5.23], [1.482, 3.083, 5.625], [3.274, 8.298, 10.504], [4.204, 9.525, 11.874], [6.249, 7.796, 5.919], [5.566, 3.624, 6.874], [1.854, 3.602, 9.515], [4.129, 5.395, 12.327], [1.13, 0.493, 9.44], [2.477, 4.132, 6.394], [10.492, 2.224, 7.569], [7.251, 2.084, 12.977], [3.635, 6.414, 14.691], [3.632, 10.408, 8.951], [4.969, 2.799, 11.846], [5.664, 2.043, 7.187], [4.088, 3.887, 6.246], [4.992, 8.235, 8.246], [2.665, 0.746, 9.968], [6.736, 4.058, 5.826], [2.499, 3.313, 12.954], [9.41, 3.754, 5.643], [3.63, 0.411, 20.986], [9.129, 0.478, 18.83], [2.218, 5.668, 21.471], [2.785, 3.758, 17.192], [2.491, 9.153, 19.37], [8.838, 2.169, 22.951], [8.84, 9.165, 22.952], [2.525, 5.584, 19.28], [1.102, 0.418, 21.186], [6.354, 3.919, 21.186], [0.78, 9.169, 22.998], [6.548, 5.714, 17.6], [10.134, 0.417, 22.578], [0.009, 7.476, 17.384], [5.235, 7.266, 17.153], [2.218, 9.168, 21.471], [6.348, 1.951, 15.645], [8.839, 5.669, 22.953], [5.478, 9.627, 15.945], [9.3, 4.028, 18.936], [10.349, 2.299, 18.73], [0.061, 0.306, 17.282], [7.744, 5.673, 19.305], [1.588, 2.137, 15.384], [3.903, 7.36, 18.824], [6.696, 2.353, 17.491], [8.882, 7.412, 20.994], [3.588, 9.165, 22.944], [8.882, 0.413, 20.995], [0.78, 2.169, 22.999], [1.163, 9.146, 17.794], [6.634, 7.763, 14.216], [9.611, 4.774, 15.524], [6.354, 0.42, 21.186], [3.629, 3.915, 20.988], [1.101, 3.918, 21.183], [4.882, 7.418, 22.573], [10.279, 5.781, 19.332], [7.47, 9.169, 21.479], [2.216, 2.169, 21.471], [7.754, 9.157, 19.339], [6.028, 2.168, 22.999], [5.364, 4.049, 17.237], [5.064, 1.958, 18.657], [2.591, 0.319, 17.373], [4.881, 0.417, 22.571], [10.134, 3.917, 22.577], [1.443, 2.055, 17.388], [2.544, 2.163, 19.287], [1.103, 7.417, 21.185], [6.355, 7.419, 21.188], [3.916, 3.891, 18.82], [4.882, 3.917, 22.572], [6.028, 5.667, 23.0], [7.769, 7.443, 17.36], [6.535, 9.071, 17.525], [5.006, 9.236, 18.842], [7.468, 2.169, 21.478], [3.587, 2.166, 22.942], [3.589, 5.669, 22.943], [0.782, 5.667, 22.998], [10.134, 7.417, 22.577], [3.061, 0.178, 11.477], [9.106, 7.481, 18.917], [3.631, 7.413, 20.986], [7.859, 2.244, 19.315], [10.269, 9.221, 19.232], [8.879, 3.916, 20.995], [7.469, 5.668, 21.48], [6.028, 9.17, 22.999], [3.81, 0.395, 18.943], [2.461, 7.39, 17.442], [5.992, 0.383, 14.655], [0.966, 4.992, 12.278], [2.265, 6.698, 10.173], [4.033, 8.311, 13.016], [4.927, 7.895, 15.146], [8.069, 4.028, 17.295], [1.152, 5.994, 18.009], [0.227, 4.51, 17.206], [9.018, 6.407, 14.616], [0.209, 1.969, 13.112], [3.916, 4.649, 15.738], [6.651, 3.537, 14.532], [6.79, 5.406, 15.445], [4.71, 3.7, 14.263], [5.04, 5.665, 19.09], [9.058, 2.686, 13.034], [7.587, 0.406, 17.475]]}, "structure_after_r2SCAN": {"cell_angstrom": [10.5, 10.5, 28.0], "elements": "O O O Si O O Si O O Si Si Si O O Si Si O Si O Si O Si Si Si O O Si O Si O O O Si Si O O Si O O Si O O Si O O O O O O O O O O Si O Si Si O O Si O O O O O O O O Si O O O O Hf Hf O O O O O O O O Hf Hf O O Hf O O O Hf O O O O Hf Hf O O O O Hf O Hf O O O Hf O Hf Hf O O O O O Hf Hf Hf O O O Hf Hf O O Hf O Hf O O O Hf O Hf O O O O Hf O Hf O Mg Mg Mg O Mg O Ga O O O Mg Mg O O O Ga O", "tags": "01101111001111000100001000001101110101111011110100001100111001111000101021211221222121121211111111222211122221221211122112212211122222112112221111111111111111111", "positions_angstrom": [[9.99, 1.163, 5.197], [6.952, 1.154, 10.651], [2.152, 6.773, 12.521], [6.334, 0.602, 6.987], [9.964, 7.964, 9.16], [7.465, 5.31, 12.914], [8.435, 5.166, 11.595], [9.028, 6.635, 11.203], [8.33, 4.993, 7.69], [7.31, 4.896, 8.954], [10.552, 1.584, 9.059], [4.391, 9.058, 9.468], [8.014, 9.082, 10.293], [0.432, 2.944, 9.858], [10.016, 8.405, 7.578], [2.273, 7.023, 6.807], [2.165, 5.665, 5.909], [7.695, 6.45, 14.169], [5.89, 4.426, 8.273], [10.462, 2.546, 5.986], [2.137, 4.033, 7.978], [7.879, 7.685, 5.764], [4.361, 3.93, 12.761], [8.198, 4.75, 6.073], [9.816, 9.944, 7.077], [5.176, 10.099, 6.435], [4.969, 8.501, 6.657], [7.59, 0.715, 5.968], [6.234, 1.651, 11.969], [7.722, 4.285, 10.395], [8.616, 7.689, 7.201], [1.932, 4.866, 10.547], [1.601, 2.915, 13.909], [8.536, 7.576, 9.919], [2.608, 6.528, 8.332], [9.684, 4.259, 12.074], [9.007, 10.452, 5.752], [8.956, 3.397, 14.72], [2.974, 2.421, 9.888], [7.78, 0.1, 9.74], [5.455, 9.49, 10.656], [3.49, 7.952, 6.212], [3.634, 6.82, 13.11], [7.368, 6.558, 9.352], [9.187, 0.888, 9.546], [5.443, 0.4, 12.77], [8.546, 9.016, 5.0], [0.951, 4.429, 14.174], [6.987, 0.029, 8.352], [0.841, 7.789, 6.856], [8.214, 6.169, 5.23], [1.482, 3.083, 5.625], [3.398, 8.34, 10.51], [4.387, 9.673, 11.887], [6.249, 7.796, 5.919], [5.566, 3.624, 6.874], [1.899, 3.63, 9.528], [4.362, 5.513, 12.3], [1.247, 0.527, 9.43], [2.477, 4.132, 6.394], [10.492, 2.224, 7.569], [7.471, 2.046, 13.032], [4.027, 6.581, 14.681], [3.736, 10.472, 8.951], [5.266, 2.945, 11.796], [5.664, 2.043, 7.187], [4.088, 3.887, 6.246], [4.992, 8.235, 8.246], [2.771, 0.809, 9.967], [6.736, 4.058, 5.826], [2.83, 3.329, 12.901], [9.41, 3.754, 5.643], [4.227, 0.716, 20.942], [9.676, 0.765, 18.78], [2.815, 5.972, 21.426], [3.317, 4.01, 17.148], [3.066, 9.453, 19.323], [9.435, 2.474, 22.906], [9.437, 9.47, 22.907], [3.075, 5.877, 19.21], [1.7, 0.723, 21.141], [6.951, 4.224, 21.142], [1.378, 9.473, 22.953], [7.046, 6.009, 17.578], [10.731, 0.722, 22.533], [0.539, 7.791, 17.335], [5.742, 7.54, 17.093], [2.816, 9.472, 21.427], [6.644, 2.189, 15.698], [9.436, 5.974, 22.908], [6.126, 9.797, 15.761], [9.857, 4.334, 18.879], [10.907, 2.606, 18.674], [0.585, 0.586, 17.255], [8.312, 5.965, 19.254], [1.96, 2.344, 15.353], [4.449, 7.673, 18.761], [7.216, 2.631, 17.462], [9.479, 7.717, 20.949], [4.186, 9.47, 22.9], [9.479, 0.718, 20.95], [1.377, 2.473, 22.954], [1.704, 9.446, 17.759], [6.97, 7.808, 13.945], [9.976, 4.874, 15.48], [6.952, 0.725, 21.141], [4.226, 4.22, 20.943], [1.698, 4.222, 21.138], [5.479, 7.722, 22.528], [10.853, 6.079, 19.275], [8.067, 9.473, 21.434], [2.814, 2.473, 21.426], [8.327, 9.453, 19.276], [6.625, 2.473, 22.955], [5.894, 4.317, 17.291], [5.635, 2.232, 18.674], [3.142, 0.621, 17.324], [5.478, 0.721, 22.527], [10.731, 4.222, 22.532], [1.98, 2.339, 17.339], [3.107, 2.457, 19.26], [1.7, 7.722, 21.14], [6.952, 7.724, 21.143], [4.445, 4.183, 18.793], [5.479, 4.222, 22.527], [6.626, 5.972, 22.955], [8.297, 7.715, 17.297], [7.094, 9.361, 17.413], [5.564, 9.556, 18.718], [8.066, 2.474, 21.433], [4.184, 2.47, 22.897], [4.186, 5.974, 22.898], [1.379, 5.971, 22.953], [10.731, 7.722, 22.532], [3.191, 0.257, 11.482], [9.653, 7.774, 18.86], [4.228, 7.718, 20.942], [8.432, 2.546, 19.269], [10.839, 9.508, 19.209], [9.476, 4.221, 20.95], [8.066, 5.973, 21.435], [6.625, 9.475, 22.954], [4.362, 0.696, 18.9], [2.992, 7.693, 17.395], [6.403, 0.695, 14.55], [1.052, 5.178, 12.27], [2.51, 6.684, 10.179], [4.257, 8.446, 13.005], [5.383, 8.086, 15.022], [8.607, 4.325, 17.221], [1.689, 6.289, 17.914], [0.732, 4.819, 17.108], [9.306, 6.419, 14.494], [0.497, 2.008, 13.132], [4.461, 4.885, 15.704], [6.962, 3.697, 14.453], [7.036, 5.584, 15.416], [5.025, 3.822, 14.217], [5.59, 5.989, 19.08], [9.332, 2.698, 13.062], [8.133, 0.698, 17.419]]}, "run_times": ["melt and quench of 2 cells with the learned potential PET-MAD, 64 runs (161 atoms): 2,047 to 5,762 s each on 4 vCPUs (AMD EPYC, Intel Xeon).", "r²SCAN relaxation, 128 runs (161 atoms): 95 to 1,109 s each on 16 vCPUs (AMD EPYC, Intel Xeon).", "HSE06 single point, 4 runs (161 atoms): 437 to 727 s each on 16 vCPUs (AMD EPYC, Intel Xeon)."]}